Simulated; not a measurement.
{"formula": "Ti4Ta2In3N3", "space_group": "C2/c", "property": "relaxed structure and formation energy", "method": {"name": "r²SCAN", "program": "dft", "known_error": "On compounds other than oxides and halides in our tests, it missed measured formation enthalpies by 0.06 eV per atom and volumes by 1.6% on average. Its competing phases and elements may have used any of our builds. Put on one zero, their energies agreed within 0.13 meV per atom in nine of ten, but about one magnetic run in fifty ended in another state."}, "notes": ["A learned potential took the relaxation's first steps, and DFT finished it. No distortion of lower symmetry was looked for, except any that an order of spins or orbitals brings, so the crystal may be unstable against one.", "The values with spin–orbit coupling rest on a further run, with no atom moved. All the others leave it out.", "The hull is built from a list of measured and predicted phases of these elements, in the same method. Most of those were relaxed by a learned potential and then loosely by DFT, which in a few left the potential's cell as it was.", "In our tests the cohesive energies of 22 transition metals missed by 0.4 eV per atom on average, and a compound carries its elements' errors in proportion.", "The states at the Fermi level are averaged over about 0.1 eV.", "A label such as Ti1 counts that element's sites, in the structure's order.", "Our list of phases has no other structure of this formula, so none was compared."], "structure": {"cell": {"a": 9.225, "b": 5.335, "c": 14.537, "beta": 102.19}, "sites": [["Ti", "8f", 0.1102, 0.0825, 0.0814], ["Ti", "8f", 0.2226, 0.0837, 0.4186], ["Ta", "8f", 0.0563, 0.4164, 0.9182], ["In", "4e", 0, 0.9179, 0.25], ["In", "8f", 0.1675, 0.4156, 0.2502], ["N", "4c", 0.25, 0.25, 0], ["N", "8f", 0.0855, 0.2439, 0.4999]], "relaxed_in": "r²SCAN", "before_relaxation": {"source": "a calculated one from the Open Quantum Materials Database", "space_group": "C2/c", "cell": {"a": 9.289, "b": 5.366, "c": 14.486, "beta": 102.36}, "sites": [["Ti", "8f", 0.1102, 0.0816, 0.0813], ["Ti", "8f", 0.2222, 0.0847, 0.4186], ["Ta", "8f", 0.0573, 0.4158, 0.9185], ["In", "4e", 0, 0.9191, 0.25], ["In", "8f", 0.1679, 0.4149, 0.2497], ["N", "4c", 0.25, 0.25, 0], ["N", "8f", 0.0848, 0.2455, 0.5]]}}, "values": {"formation_energy_eV_per_atom": -1.001, "energy_above_hull_meV_per_atom": 64, "cohesive_energy_eV_per_atom": 5.69, "band_gap_eV": 0.0, "states_at_fermi_level_per_eV_per_atom": 0.48, "unenhanced_sommerfeld_coefficient_mJ_per_K2_per_mol_of_atoms": 1.13, "density_g_per_cm3": 8.93, "volume_Å3_per_atom": 14.57, "magnetic_order": "none", "formation_energy_with_spin_orbit_eV_per_atom": -1.002, "band_gap_with_spin_orbit_eV": 0.0, "states_at_fermi_level_with_spin_orbit_per_eV_per_atom": 0.49, "dimensions_of_bonding": 3, "is_polar": false, "nearest_neighbours_Å": {"Ti–N": 2.09, "Ta–N": 2.12, "Ti–In": 2.98}, "neighbours": {"Ti1 and Ti2": "3 N at 2.09 to 2.12 Å, 5 Ti at 2.91 to 3.09 Å, 4 Ta at 2.92 to 3.08 Å and 3 In at 2.98 to 2.99 Å", "Ta": "3 N (1 at 2.12 and 2 at 2.15 Å), 8 Ti (2 at 2.92, 1 at 3.07 and 5 at 3.08 Å), 1 Ta at 2.93 Å and 3 In (2 at 2.98 and 1 at 2.99 Å)", "In1 and In2": "4 Ti at 2.98 to 2.99 Å, 2 Ta at 2.98 to 2.99 Å and 6 In at 3.07 to 3.09 Å [anticuboctahedron]", "N1": "2 Ta at 2.12 Å and 4 Ti at 2.12 Å [NTa₂Ti₄ octahedron, angles 87 to 93°]", "N2": "4 Ti (2 at 2.09 and 2 at 2.12 Å) and 2 Ta at 2.15 Å [NTi₄Ta₂ octahedron, angles 86 to 94°]"}, "lowest_mixture_of_other_formulas": [{"formula": "Ti2InN", "space_group": "P6_3/mmc", "share_of_atoms": 0.667, "formation_energy_eV_per_atom": -1.21, "structure_is_from": "the Materials Project"}, {"formula": "Ta2N", "space_group": "P-31m", "share_of_atoms": 0.25, "formation_energy_eV_per_atom": -1.035, "structure_is_from": "the Materials Project"}, {"formula": "In", "share_of_atoms": 0.083}], "energy_above_that_mixture_meV_per_atom": 64}, "notes_on_the_results": {"notes": ["Through its 3 N, each Ti shares edges with 2 Ti and 1 Ta, and corners with 5 Ti (Ti–N–Ti 93 to 180°) and 4 Ta. Through its 3 N, Ta shares edges with 2 Ti and 1 Ta, and corners with 8 Ti and 1 Ta (Ta–N–Ta 180°). That count leaves out In.", "The formation energy is relative to ω-Ti (lower in r²SCAN than its usual form), bcc Ta, tetragonal In and N₂ molecules.", "No lower state came from starting with parallel or opposed spins."]}, "run_times": {"relaxation_and_ground_state": ["The learned potential PET-MAD, first guess at the structure, which DFT may not use (24 atoms): 14 s on 4 vCPUs (AMD EPYC).", "r²SCAN single point (24 atoms, 30 k-points, spin-polarised): 72 s on 4 vCPUs (Intel Xeon).", "r²SCAN single point, 12 runs: from 13 s (24 atoms, 98 k-points, light settings) to 50 s (24 atoms, 300 k-points) on 16 vCPUs (Intel Xeon), summing to 6.0 min.", "r²SCAN relaxation (24 atoms, 120 k-points, 5 steps): 31 s on 16 vCPUs (Intel Xeon).", "r²SCAN single point with band energies (24 atoms, 144 k-points, bands at 183 k-points): 74 s on 16 vCPUs (Intel Xeon).", "r²SCAN single point with density of states (24 atoms, 60 k-points, 480-point k-mesh for the density of states): 49 s on 16 vCPUs (Intel Xeon).", "r²SCAN+SOC single point with density of states (24 atoms, 60 k-points, 480-point k-mesh for the density of states): 2.5 min on 16 vCPUs (Intel Xeon).", "Together these used 3.0 vCPU-hours."]}}